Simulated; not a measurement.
{"formula": "Ba2RuAgN", "space_group": "P4/mmm", "property": "Bader charges", "method": {"name": "r²SCAN+rVV10, with Bader's analysis of the density", "program": "our DFT code", "known_error": "In our tests on over 100 crystals, our DFT code's and VASP's mean charges of an element differed by 0.01 e in the median, and by about 0.3 e at most, in perchlorates, where our DFT code's match a calculation with all the electrons."}, "notes": ["A Bader charge is not an oxidation state: in a salt it's usually smaller, and in an alloy it also counts how the atoms share the space.", "Our own script averages the atoms' charges, and gives any maximum of the density on a bond between two like atoms of a non-metal or metalloid to those atoms.", "Electrons between the atoms, as in an electride, count as an atom's unless the density has a maximum there."], "structure": {"cell": {"a": 5.741, "c": 3.784}, "sites": [["Ba", "2e", 0, 0.5, 0.5], ["Ru", "1a", 0, 0, 0], ["Ag", "1c", 0.5, 0.5, 0], ["N", "1b", 0, 0, 0.5]], "relaxed_in": "r²SCAN+rVV10", "starting_structure": "a calculated one from the Alexandria database"}, "values": {"mean_charges_e": {"Ba": 1.21, "Ru": -0.22, "Ag": -0.85, "N": -1.36}, "mean_basin_volumes_Å3": {"Ba": 26.4, "Ru": 26.4, "Ag": 32.4, "N": 13.1}}, "ground_state": {"method": "r²SCAN+rVV10", "program": "our DFT code", "energy_above_hull_meV_per_atom": 50, "magnetic_order": "none"}, "run_times": {"this_property": ["Our DFT code, r²SCAN+rVV10 single point with Bader charges (5 atoms, 648 k-points): 15 s on 4 vCPUs (AMD EPYC)."]}}